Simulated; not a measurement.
{"property": "migration barrier, by several methods", "host": "MgO", "host_structure": "rock-salt", "defect": "interstitial Au", "charge": -1, "unpaired_electrons": 0, "definition": "The highest point of the lowest path that was found on which the guest can travel without end in at least one direction, counted from the defect's lowest form (a form is a relaxed local minimum), at a fixed charge and spin. As for diffusion in equilibrium, the path needn't pass through that form, though a guest that starts there has to get out of it first. The guest may take a host atom's site while that atom stays beside it (within 3.3 Å for the lowest form, unless the path has a lower one, and about 4.7 Å on the way, or 0.3 Å more in the larger cell). It leaves out the energy to form the defect, and any trapping at others. That path is r²SCAN's, for travel in all three dimensions. A rough first look in r²SCAN tried the charges +3, +1 and −1. This one was taken as the lowest of those over part of the gap. It needn't be the stable one at a given Fermi level.", "in_every_method": "The structures are r²SCAN's, in fixed supercells on the host's r²SCAN lattice, and the other methods' values are at those. A method shares the doubts of those that it builds on. There is no zero-point, thermal or spin–orbit term, and the two functionals have no added dispersion term. The values are for supercells with no spin polarisation, and a state with opposite moments on two parts of the defect can be lower. A charged cell has a uniform background, and no correction, which would nearly cancel in a barrier.", "check_against_measurements": "The only measured barriers of interstitials in oxides were of H, Li and He in TiO₂, SnO₂ and In₂O₃. The methods agreed far better with each other than with those. The search can miss a lower form or path, which no later method would mend, and a measured barrier can include trapping or be along a harder direction.", "methods": [{"method": "r²SCAN", "program": "dft", "how": "Plane-wave PAW DFT, on the host's r²SCAN lattice, with the supercell fixed and all atoms free. Forms were relaxed from many starts and joined by climbing-image elastic bands, in r²SCAN at 420 eV, in 128 sites with one mean-value k-point. The search then went on from its low forms and hops in 250 sites with the Γ point. In all it took 94 relaxations and 68 bands in r²SCAN. r²SCAN's barrier is from single points on the deciding structures, at 520 eV with one mean-value k-point. Those runs were made earlier, and aren't among the times below.", "known_error": "It missed 5 measured barriers in oxides by 0.42 eV on average (at worst 1.16 too low).", "barrier_eV": 0.95}, {"method": "HSE06", "program": "dft", "how": "r²SCAN's value, plus the change from r²SCAN to HSE06 in self-consistent single points, in 128 sites at 520 eV with one mean-value k-point.", "known_error": "It missed 5 measured barriers in oxides by 0.44 eV on average (at worst 1.17 too low).", "barrier_eV": 0.94}, {"method": "RPA+ on r²SCAN's orbitals", "program": "dft", "how": "r²SCAN's value, plus the change from r²SCAN to exact exchange with random-phase correlation and a local short-range correction, evaluated once on r²SCAN's orbitals. That is for the whole cell of 128 sites at 500 eV, without the cores' correlation, at the one k-point (½, ½, 0).", "known_error": "It missed 5 measured barriers in oxides by 0.47 eV on average (at worst 1.16 too low). Another k-point moved its change by up to 0.24 eV in a test with a small gap, and by 0.03 or less in four others.", "barrier_eV": 0.94, "each_run_with_its_scf": ["40.0 minutes on 32 vCPUs, with 31 GiB", "40.4 minutes on 32 vCPUs, with 31 GiB"]}, {"method": "RPA+ on HSE06's orbitals", "program": "dft", "how": "HSE06's value, plus the change from HSE06 to exact exchange with random-phase correlation and a local short-range correction, evaluated once on HSE06's orbitals. That is for the whole cell of 128 sites at 500 eV, without the cores' correlation, at the one k-point (½, ½, 0).", "known_error": "It missed 5 measured barriers in oxides by 0.47 eV on average (at worst 1.16 too low). Other k-points moved its change by up to 0.05 eV in five hops in Si and Ge.", "barrier_eV": 0.94, "each_run_with_its_scf": ["51.5 minutes on 60 vCPUs, with 44 GiB", "68.1 minutes on 60 vCPUs, with 45 GiB"]}, {"method": "CCSD(T) embedded in RPA+", "program": "dft", "how": "The value in RPA+ on HSE06's orbitals, plus the change when coupled cluster with singles, doubles and perturbative triples replaces it for a region around the defect, in the same cell and at the same k-point. It keeps about 8 to 11 virtual natural orbitals for each occupied one, with an MP2 correction for more. The rest of the crystal stays in RPA+.", "known_error": "It missed 5 measured barriers in oxides by 0.46 eV on average (at worst 1.13 too low). A larger region or more virtual orbitals moved it by up to 0.03 eV in five simple closed-shell hops.", "why_null": "It wasn't run, since a region of whole shells, with all the nearest neighbours of the atoms that change, would have over about 48 occupied orbitals, the limit that was set for these machines' memory.", "barrier_eV": null}], "structures": {"about": "r²SCAN's places in the smaller cell, in Å, of the atoms near the change, at the minimum and then at the saddle, where like atoms are paired by nearness. The saddle needn't lie beside the minimum, so the arrows needn't show a single hop, and an atom's periodic image may be nearer to the guest than the place that is shown.", "unit_cell_ang": [[4.204, 0.0, 0.0], [0.0, 4.204, 0.0], [0.0, 0.0, 4.204]], "supercell_ang": [[0.0, 8.409, 8.409], [8.409, 0.0, 8.409], [8.409, 8.409, 0.0]], "atoms": ["Au 0.00 0.00 0.00 → 0.28 0.03 0.07", "O -2.56 -0.70 -0.69 → -1.74 -0.95 -0.47", "O -1.36 -2.33 0.39 → -1.69 -2.71 0.81", "Mg -1.63 -4.16 0.18 → -1.69 -4.33 0.08", "Mg -2.22 0.54 0.54 → -2.02 0.53 0.50", "Mg -1.60 -1.96 2.27 → -1.64 -1.94 2.47", "Mg -1.59 -1.84 -1.84 → -1.61 -1.83 -2.11", "Mg -3.66 -1.97 0.15 → -3.39 -1.95 0.18", "Mg -3.66 0.14 -1.97 → -3.58 0.15 -1.90", "Mg 0.55 -2.28 0.26 → 0.05 -2.30 0.21", "O -1.36 0.39 -2.33 → -1.57 0.37 -2.35", "O -1.64 -4.11 2.34 → -1.62 -4.26 2.55", "O -4.09 0.56 0.56 → -3.88 0.31 0.26", "Mg 0.55 0.25 -2.28 → 0.42 0.24 -2.28", "O -3.88 -2.09 -2.09 → -3.73 -1.95 -1.99", "Mg 2.60 0.18 0.18 → 2.69 0.18 0.19", "Mg 0.48 0.18 2.44 → 0.51 0.19 2.49", "Mg 0.48 2.44 0.18 → 0.52 2.46 0.19", "O -3.74 -4.07 0.18 → -3.77 -4.14 0.13", "O 0.54 -4.19 0.17 → 0.49 -4.18 0.14", "O -3.73 -1.93 2.29 → -3.75 -1.90 2.36", "Mg -3.72 -4.03 2.28 → -3.62 -4.02 2.26", "O 0.51 -1.96 2.36 → 0.46 -1.94 2.37", "O 0.51 -1.97 -1.97 → 0.45 -1.97 -2.01", "Mg 0.45 -4.08 2.31 → 0.38 -4.06 2.31", "O -1.62 -4.07 -1.93 → -1.63 -4.07 -1.96", "O -1.68 2.40 0.22 → -1.67 2.39 0.21", "O -1.69 0.22 2.40 → -1.68 0.23 2.41", "O 2.58 -1.96 0.18 → 2.59 -1.95 0.18", "O 0.51 2.36 -1.96 → 0.49 2.33 -1.96", "O 2.58 0.18 -1.96 → 2.57 0.18 -1.98", "O 0.47 2.31 2.31 → 0.47 2.32 2.32", "O 2.57 0.18 2.29 → 2.59 0.18 2.32", "O 2.57 2.29 0.18 → 2.60 2.31 0.18"]}, "run_times": ["r²SCAN single point, in the DFT code, 2 runs (129 atoms): 13 s each on 16 vCPUs (AMD EPYC).", "HSE06 single point, in the DFT code, 2 runs (129 atoms): 65 to 66 s each on 16 vCPUs (AMD EPYC).", "RPA+ single point on r²SCAN's orbitals, in the DFT code, 2 runs (129 atoms): 2,401 to 2,424 s each on 32 vCPUs (AMD EPYC).", "RPA+ single point on HSE06's orbitals, in the DFT code, 2 runs (129 atoms): 3,088 to 4,089 s each on 60 vCPUs (Intel Xeon)."]}